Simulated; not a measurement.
{"formula": "TaTeS", "space_group": "P2_1/m", "property": "optical response and colour of a metal", "method": {"name": "r²SCAN+rVV10", "program": "dft", "known_error": "In our tests on 21 metals, its reflectance near 633 nm missed the measured one by 4 percentage points in the median, but by 19 to 28 in copper, TiN and AuAl₂, and in an earlier test by 38 in VN."}, "notes": ["The spectrum is that of independent particles, without local fields or spin–orbit coupling. The free electrons' damping isn't calculated, but taken as 0.1 eV. The transitions between bands are smeared by 0.1 eV, and their lifetimes, which would smooth peaks and dips, are left out.", "A reflectance is a flat surface's at normal incidence, and the colour is that of its mirror reflection in daylight. They and ε are means over polarisations. The film is free-standing and has that mean ε, and the sunlight is AM1.5G. The sphere is far smaller than the wavelength, and a value for a range is a mean over photon energy. The dip is the lowest clear local minimum from 390 to 750 nm, and its place is only rough.", "Local fields would change ε most for light polarised perpendicular to its layers.", "The lowest plasmon is taken as the first energy at which ε₁ rises through zero with an ε₂ under 2, or under 5 if that zero is sharp. The strongest peak of energy loss can lie far higher. Over 8 eV ε₁ often grazes zero, so the plasmon can be many eV wide, and another zero could have counted. Its energy hasn't been tested against measurement."], "structure": {"cell": {"a": 6.497, "b": 3.454, "c": 6.242, "beta": 90.78}, "sites": [["Ta", "2e", 0.1878, 0.25, 0.0138], ["Te", "2e", 0.5737, 0.25, 0.2515], ["S", "2e", 0.9127, 0.25, 0.7391]], "relaxed_in": "r²SCAN+rVV10", "starting_structure": "a calculated one from the Alexandria database"}, "values": {"unscreened_plasma_energy_of_free_electrons_eV": 2.88, "least_unscreened_plasma_energy_over_polarisations_eV": 1.57, "polarisation_of_plasmon_and_onset": "in the direction in which the crystal conducts best", "lowest_plasmon_eV": 20.13, "interband_onset_eV": null, "reflectance_percent": {"450 nm": 30, "550 nm": 33, "633 nm": 37, "650 nm": 38}, "permittivity_at_633_nm": {"ε1": 2.7, "ε2": 7.4}, "dip_in_reflectance": {"wavelength_nm": 460, "reflectance_percent": 30}, "interband_ε2": {"0.5 eV": 25, "0.75 eV": 21, "1 eV": 19, "1.25 eV": 16, "1.5 eV": 12, "2 eV": 7.0, "3 eV": 6.8, "5 eV": 8.3}, "colour_CIELAB": {"L*": 64, "a*": 2, "b*": 3, "C*": 4}, "sunlight_absorbed_by_an_opaque_piece_percent": 59, "daylight_through_a_10_nm_film_percent": 54, "width_of_hyperbolic_range_eV": 0.0, "absorption_of_a_small_sphere_in_water_um2_per_um3": {"400 to 700 nm": 14, "700 to 1350 nm": 6.9}, "mean_interband_ε2_from_800_to_2500_nm": 19}, "ground_state": {"method": "r²SCAN+rVV10", "program": "dft", "energy_above_hull_meV_per_atom": 59, "magnetic_order": "none"}, "notes_on_the_results": {"notes": ["The free electrons' plasma energy is 2.88 eV (4.3 along b, 2.1 at 7° from c and 1.6 nearly perpendicular to the bc plane). The plasmon is given for light polarised in the direction in which the crystal conducts best. That polarisation's ε₁ first rises through zero at 2.48 eV, but with an ε₂ of 7.0 that is too damped to count as a plasmon. The lowest zero that is sharp, or has little loss, is the plasmon at 20.13 eV.", "Up to 8 eV, the mean ε₂ of the transitions between bands has local peaks of 10 at 3.8 eV and 9.3 at 5.9 eV. For light polarised in the direction in which the crystal conducts best, the ε₂ of the transitions between bands is already over 1 at 0.3 eV, the lowest energy that is looked at, so no onset is given. A clear window, in which it stays under 1 just above the plasmon, is looked for only where the plasmon lies under 5 eV.", "At 633 nm, by axis, ε is −4.5 + 9.7i along b, 4.9 + 5.6i at 38° from c and 7.7 + 6.8i at 37° from a. Depending on the polarisation, the reflectance runs from 26 to 54%, a contrast of 28 points.", "The absorption of a small sphere of it in water has no strong, clear peak between 0.5 and 5 eV, but rises to 35 μm² per μm³ by 5 eV. The sphere's plasmon needs ε₁ near −3.5 and a small ε₂.", "From 0.3 eV, the lowest energy that is looked at, to 2.47 eV, ε₁ is negative for one polarisation and positive for another, and that is the widest of several such stretches. But to count as hyperbolic it has to be larger in size than ε₂ in both, and no such range is 0.05 eV wide. Within that stretch it comes nearest at 1.64 eV, where ε is −11 + 15i along b and 6.9 + 7.0i at 43° from c."]}, "run_times": {"this_property": ["r²SCAN+rVV10 single point with independent-particle optics (6 atoms, 450 k-points, 225-point k-mesh for the optics, 86 bands, k·p interpolation between the k-points): 56 s on 4 vCPUs (AMD EPYC)."]}}